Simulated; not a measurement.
{"formula": "Au3In2", "space_group": "P-3m1", "property": "Mössbauer parameters", "of": {"nucleus": "197Au"}, "method": {"name": "r²SCAN", "program": "dft", "known_error": "Those of linear gold(I) were 11 to 38% too small, and those of square-planar gold(III) up to 1.9 mm/s off, most of all where the measured one is near zero."}, "notes": ["Spin–orbit coupling is left out, which can move the gradients at and beside Au and In. In our tests it moved some heavy elements' by next to nothing, and Bi's in Bi₂Se₃ by over half.", "The line was fitted to shifts from −1.47 to +2.45 mm/s, so one outside that range may be further off.", "The remaining notes are on the crystal's structure and ground state.", "A crystal with this formula and space group has been made, but this one began from another, predicted structure, and needn't have the same arrangement of atoms."], "caution": "Some of these results are doubtful; see the notes after them.", "values": {"sites": {"Au1": {"isomer_shift_mm_per_s": null, "quadrupole_splitting_mm_per_s": 1.54, "Vzz_1e21_V_per_m2": 14.5, "asymmetry": 0, "Vzz_axis": "along c"}, "Au2": {"isomer_shift_mm_per_s": null, "quadrupole_splitting_mm_per_s": 0.57, "Vzz_1e21_V_per_m2": 5.41, "asymmetry": 0, "Vzz_axis": "along c (towards a neighbouring In)"}}}, "structure": {"cell": {"a": 4.62, "c": 5.735}, "sites": [["Au", "1a", 0, 0, 0], ["Au", "2d", "1/3", "2/3", 0.194], ["In", "2d", "1/3", "2/3", 0.6787]], "relaxed_in": "r²SCAN", "starting_structure": "a calculated one from the Materials Project"}, "ground_state": {"method": "r²SCAN", "program": "dft", "energy_above_hull_meV_per_atom": 7, "magnetic_order": "none"}, "notes_on_the_results": {"notes": ["The parameters are for atoms at rest. Velocities are for the γ ray of 77.3 keV. The splitting has the sign of eQVzz, for the ground level's tabulated quadrupole moment Q of +547 mb (Stone, IAEA, INDC(NDS)-0833, 2021). A site's number counts its element's sites in the structure's order.", "At Au1 the isomer shift comes out as +0.45 mm/s.", "At Au2 the isomer shift comes out as +2.82 mm/s.", "At Au2, a coarser mesh of k-points changes the quadrupole splitting by 0.03 mm/s.", "By Löwdin's projections in the DFT code, Au1's d orbitals hold 9.74 electrons, and dxy + dx²−y² − (dxz + dyz)/2 − dz² is −0.03, with z along the axis of Vzz; Au2's d orbitals hold 9.65 electrons, and dxy + dx²−y² − (dxz + dyz)/2 − dz² is +0.01, with z along the axis of Vzz. These counts move charge from anions to cations, so they compare only between sites with like neighbours, and to about 0.03 electron. A positive imbalance makes Vzz more positive, but uneven p orbitals, which aren't counted, often outweigh it.", "The isomer shift is against a source in Pt, from the density at the nucleus by a straight line that is fitted to the measured shifts of 12 sites. It misses those by nearly a fifth of their range, so the shift isn't given as a value.", "The remaining notes are on the crystal's structure and ground state.", "The crystal's relaxation moved far from the starting structure."]}, "run_times": {"this_property": ["r²SCAN single point with electric field gradients (5 atoms, 3,888 k-points): 68 s on 4 vCPUs (Intel Xeon).", "r²SCAN single point with electric field gradients on a coarser k-mesh as a check (5 atoms, 2,112 k-points): 45 s on 4 vCPUs (Intel Xeon).", "r²SCAN single point (5 atoms, 972 k-points): 19 s on 4 vCPUs (AMD EPYC).", "Together these used 8.8 vCPU-minutes."]}}